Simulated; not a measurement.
{"formula": "Fr3MoS4", "space_group": "Pmmn", "property": "electric field gradients and quadrupole couplings", "method": {"name": "r²SCAN+rVV10", "program": "dft", "known_error": "In our tests on 74 crystals, none a known magnet or with a U, 83 quadrupole couplings lay typically 10% from the measured ones, but small ones can be far off, and in four salts with nearly degenerate d orbitals Fe's Mössbauer splittings were mostly 1.6 to 3 times too large."}, "notes": ["The gradients are for atoms at rest. Vzz is the tensor's principal value of largest size. A coupling is the size of eQVzz/h, for the isotope's tabulated quadrupole moment Q (Stone, IAEA, INDC(NDS)-0833, 2021). A site's number counts its element's sites in the structure's order.", "We haven't compared a gradient at Fr1 and Fr2 with measurement, so the known error doesn't cover it.", "The gradients are those of the magnetic state, whose order, uneven filling of the orbitals or slight distortion can give a site a gradient or an asymmetry that the structure's symmetry forbids. Where it makes a site's atoms differ, the largest is given. An NQR line leaves out the hyperfine field of that order, which would split it.", "The values leave out spin–orbit coupling.", "The remaining notes are on the crystal's structure and ground state.", "Nearly all the compounds of Fr from which the hull is built are copies of like elements' compounds, so a missing competing phase is likelier than usual.", "r²SCAN+rVV10 can give a metal moments that are too large, or that the real one lacks, and can choose the wrong order."], "caution": "Some of these results are doubtful; see the notes after them.", "values": {"sites": {"Fr1": {"Vzz_1e21_V_per_m2": 1.5, "asymmetry": 0.67}, "Fr2": {"Vzz_1e21_V_per_m2": -8.46, "asymmetry": 0.49}, "Mo": {"Vzz_1e21_V_per_m2": 3.04, "asymmetry": 0.93, "isotope": "95Mo", "quadrupole_coupling_size_MHz": 1.62, "highest_NQR_line_MHz": 0.433}, "S1": {"Vzz_1e21_V_per_m2": 2.11, "asymmetry": 0.45, "Vzz_axis": "at 13° to its shortest bond (to Mo)", "isotope": "33S", "quadrupole_coupling_size_MHz": 3.54, "highest_NQR_line_MHz": 1.83}, "S2": {"Vzz_1e21_V_per_m2": 2.26, "asymmetry": 0.99, "isotope": "33S", "quadrupole_coupling_size_MHz": 3.8, "highest_NQR_line_MHz": 2.19}}}, "structure": {"origin_choice": 2, "cell": {"a": 6.83, "b": 11.267, "c": 7.472}, "sites": [["Fr", "2a", 0.25, 0.25, 0.086], ["Fr", "4e", 0.25, 0.5024, 0.6871], ["Mo", "2b", 0.25, 0.75, 0.3049], ["S", "4e", 0.25, 0.5824, 0.1423], ["S", "4f", 0.0092, 0.25, 0.5153]], "relaxed_in": "r²SCAN+rVV10", "starting_structure": "a guess, made by putting other elements into another crystal's structure, with its cell estimated from like compounds, by learned potentials and a fit to DFT's volumes"}, "ground_state": {"method": "r²SCAN+rVV10", "program": "dft", "energy_above_hull_meV_per_atom": 0, "magnetic_order": "ferromagnetic", "kind_of_order_is_decided_in_this_method": false}, "notes_on_the_results": {"notes": ["By Löwdin's projections, S1's p orbital along the axis of Vzz holds 1.50 electrons, and the two across it 1.67 each on average; S2's p orbital along the axis of Vzz holds 1.47 electrons, and the two across it 1.66 each on average. These counts move charge from anions to cations, so they compare only between sites with like neighbours, and to about 0.03 electron. In our tests an imbalance of under 0.2 electron followed the gradient poorly.", "At Fr1, Fr2 and Mo, a coarser mesh of k-points may change the gradient by up to a quarter, or by 0.04 × 10²¹ V/m² where it is small.", "Where the asymmetry is near 1, Vzz's sign and axis say little.", "The remaining notes are on the crystal's structure and ground state.", "The crystal's relaxation began in space group Pmn2_1 with 16 atoms in the primitive cell, and ended within 0.03 Å of the higher symmetry of space group Pmmn.", "The magnetic order is undecided, since the lowest states are too close to rank with confidence."]}, "run_times": {"this_property": ["r²SCAN+rVV10 single point with electric field gradients, 2 runs (16 atoms, spin-polarised): 2.6 min (150 k-points) and 5.3 min (336 k-points) on 16 vCPUs (Intel Xeon).", "r²SCAN+rVV10 single point (16 atoms, 192 k-points, spin-polarised): 84 s on 16 vCPUs (AMD EPYC).", "Together these used 2.5 vCPU-hours."]}}